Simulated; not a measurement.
{"formula": "ZrTiMn2", "space_group": "P4/mmm", "property": "magnetocrystalline anisotropy and orbital moments", "method": {"name": "r²SCAN with spin–orbit coupling, in the projected form, by second variation, summed by tetrahedra", "program": "dft", "known_error": "On 20 ferromagnetic metals in our tests, given their measured structures and orders, it had the measured easy direction for 16 and the anisotropy constant within a factor of two for 10, but another order can reverse its sign. r²SCAN has no unique form for spins that can tilt. On 60 random magnets with small cells, in the DFT code but with smearing, older PAW data and coarser k-meshes, the spin–orbit part in its multicollinear form, which we trust less, differed from the projected form's by a median of 21%, and had the other sign for 6. In the projected form, second variation came within 10% of self-consistent runs for 56 of the 58 of those that had both."}, "notes": ["The anisotropy field is 2K/M, the magnetic hardness is √(K/μ₀M²), and the bound on the energy product is for a coercivity as large as that field.", "The anisotropy is for 0 K, and includes the dipolar energy. We haven't tested the orbital moments against measurements.", "The remaining notes are on the crystal's structure and ground state.", "r²SCAN can give a metal moments that are too large, or that the real one lacks, and can choose the wrong order.", "r²SCAN's large moments on Mn made several metals' volumes over 5% too large in our tests."], "structure": {"cell": {"a": 3.197, "c": 6.599}, "sites": [["Zr", "1a", 0, 0, 0], ["Ti", "1b", 0, 0, 0.5], ["Mn", "2h", 0.5, 0.5, 0.2827]], "relaxed_in": "r²SCAN", "starting_structure": "a calculated one from the Alexandria database"}, "values": {"anisotropy_constant_MJ_per_m3": 0.55, "anisotropy_energy_meV_per_magnetic_atom": 0.12, "easy_axis": "c", "direction_is_clear_of_the_k_point_error": true, "anisotropy_field_T": 2.0, "magnetic_hardness_parameter": 1.22, "bound_on_the_energy_product_kJ_per_m3": 94, "spin_magnetisation_T": 0.69, "orbital_moments_μB": {"spins along c": {"Zr": -0.031, "Ti": -0.01, "Mn": 0.003}, "spins along a": {"Zr": -0.022, "Ti": -0.016, "Mn": 0.001}}}, "ground_state": {"method": "r²SCAN", "program": "dft", "energy_above_hull_meV_per_atom": 66, "magnetic_order": "ferrimagnetic"}, "notes_on_the_results": {"notes": ["Spin–orbit coupling is added to the collinear state by second variation. In r²SCAN the spin moments within atomic spheres are Zr −0.64, Ti −1.13, Mn 3.27 μB. The magnetic atoms are taken to be those of Mn.", "The easy axis is c. Spins at right angles to it, along a, cost 0.117 meV per magnetic atom more, so K = 0.55 MJ/m³, to within about 0.04 from the k-points and how they are summed.", "In meV per magnetic atom, the energy along a less that along c is made of +0.116 from spin–orbit coupling in second variation with smearing, +0.000 from removing the smearing and +0.001 from the dipolar fields between the atoms (without a sample's shape). Half the change in each element's spin–orbit energy is Zr +0.097, Ti −0.007, Mn +0.024. That splits what two elements cause together equally between them, and would add up to the first part if second order were exact.", "Orbital moments are means over a site's atoms, projected on orthogonalised (Löwdin) atomic orbitals, in second variation, and positive where parallel to the atom's spin.", "The dipolar part is summed over the spin density of the run without spin–orbit coupling. It leaves out each atom's field on itself, taking an atom to be all the points that lie nearest to it. With touching spheres as the atoms, it would be +0.002 meV per magnetic atom, in place of +0.001.", "In its projected form, r²SCAN sees the spin density only along the direction that is being tested, so a tilt of the spins away from that direction has no exchange field.", "The finest k-mesh has 4,096 points. The directions' energies are summed on it by tetrahedra, which have no smearing but converge more slowly with the k-mesh. The density, the spin and orbital moments and the elements' shares have a Gaussian smearing of 0.1 eV. The PAW data and the cutoff, of 528 eV, are the defaults of the DFT code."]}, "run_times": {"this_property": ["r²SCAN single point (4 atoms, 512 k-points, spin-polarised): 29 s on 4 vCPUs (Intel Xeon).", "NumPy and SciPy, dipolar sum over the spin density: 5 s on 4 vCPUs (Intel Xeon).", "r²SCAN single point with force-theorem magnetic anisotropy, continued from the converged state (4 atoms, 512 k-points, 4,096-point k-mesh for the non-self-consistent bands, spin-polarised): 2.9 min on 4 vCPUs (Intel Xeon).", "Together these used 14 vCPU-minutes."]}}